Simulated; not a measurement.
{"formula": "VO(PO4)", "space_group": "P4/n", "property": "effective masses", "method": {"name": "r²SCAN+rVV10 without spin–orbit coupling or phonons, as the bare bands' conductivity masses, averaged over each edge's carriers at 300 K", "program": "The DFT code and BoltzTraP2 26.3.1"}, "notes": ["A carrier's mass is the harmonic mean over directions.", "The distance to the next band is the least at one k-point, among the states within 0.1 eV of the edge.", "The remaining notes are on the crystal's structure and ground state.", "The gap in r²SCAN+rVV10 is typically 20 to 30% too narrow, by our tests."], "caution": "Some of these results are doubtful; see the notes after them.", "values": {"electron_mass_mₑ": 3.1, "electron_masses_by_direction_mₑ": {"in the ab plane": 2.4, "along c": 6.5}, "electron_density_of_states_mass_mₑ": 5.3, "effective_density_of_conduction_states_at_300_K_per_cm3": 3.1e+20, "conduction_bottom_at": "M", "distance_to_the_next_conduction_band_eV": 0.0, "hole_mass_mₑ": 2.2, "hole_masses_by_direction_mₑ": {"in the ab plane": 1.7, "along c": 5.1}, "hole_density_of_states_mass_mₑ": 2.4, "effective_density_of_valence_states_at_300_K_per_cm3": 9.5e+19, "valence_top_at": "Γ", "distance_to_the_next_valence_band_eV": 0.75}, "structure": {"origin_choice": 2, "cell": {"a": 6.16, "c": 4.156}, "sites": [["V", "2c", 0.25, 0.25, 0.1235], ["P", "2a", 0.25, 0.75, 0], ["O", "2c", 0.25, 0.25, 0.7458], ["O", "8g", 0.0487, 0.7272, 0.7844]], "relaxed_in": "r²SCAN+rVV10", "starting_structure": "a calculated one from the Materials Project"}, "ground_state": {"method": "r²SCAN+rVV10", "program": "dft", "energy_above_hull_meV_per_atom": 21, "magnetic_order": "none"}, "notes_on_the_results": {"notes": ["Two bands meet at the conduction bottom.", "The gap of these bands, 1.84 eV, is well under HSE06's with spin–orbit coupling, 3.10, so their edges may be other states than the real ones, or have other shapes.", "The remaining notes are on the crystal's structure and ground state.", "The crystal lies 21 meV per atom above another structure of this formula, one from the Materials Project in space group P4/n too but with its atoms arranged differently."], "on_the_method": {"known_error": "We have no test on bands as narrow as its electrons', whose masses depend strongly on the functional, and whose real carriers often hop as small polarons."}}, "run_times": {"this_property": ["r²SCAN+rVV10 single point with band energies (14 atoms, 54 k-points, bands at 54 k-points): 10 s on 4 vCPUs (AMD EPYC).", "r²SCAN+rVV10 single point with band energies, 4 runs (14 atoms, 54 k-points): from 6 s to 15 s (both of those: bands at 320 k-points) on 16 vCPUs, summing to 38 s.", "BoltzTraP2, band interpolation and Boltzmann transport (14 atoms, 5 bands, 501 irreducible k-points): 5 s on 4 vCPUs (AMD EPYC).", "Together these used 11 vCPU-minutes."]}}